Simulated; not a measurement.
{"formula": "Mg14ZnAlO16", "space_group": "Pmmm", "property": "Bader charges", "method": {"name": "r²SCAN, with Bader's analysis of the density", "program": "our DFT code", "known_error": "In our tests on over 100 crystals, our DFT code's and VASP's mean charges of an element differed by 0.01 e in the median, and by about 0.3 e at most, in perchlorates, where our DFT code's match a calculation with all the electrons."}, "notes": ["Sites are numbered by element in the order of the structure's list, and are given only where an element's atoms differ by 0.05 e or more.", "A Bader charge is not an oxidation state: in a salt it's usually smaller, and in an alloy it also counts how the atoms share the space.", "Our own script averages the atoms' charges, and gives any maximum of the density on a bond between two like atoms of a non-metal or metalloid to those atoms.", "Electrons between the atoms, as in an electride, count as an atom's unless the density has a maximum there."], "caution": "The crystal's structure or ground state is in some doubt; see the notes after the results.", "structure": {"cell": {"a": 4.202, "b": 8.471, "c": 8.507}, "sites": [["Mg", "1a", 0, 0, 0], ["Mg", "1c", 0, 0, 0.5], ["Mg", "2o", 0.5, 0.2493, 0], ["Mg", "2p", 0.5, 0.2496, 0.5], ["Mg", "2s", 0.5, 0, 0.2488], ["Mg", "2t", 0.5, 0.5, 0.2483], ["Mg", "4u", 0, 0.25, 0.2472], ["Zn", "1e", 0, 0.5, 0], ["Al", "1g", 0, 0.5, 0.5], ["O", "1b", 0.5, 0, 0], ["O", "1d", 0.5, 0, 0.5], ["O", "1f", 0.5, 0.5, 0], ["O", "1h", 0.5, 0.5, 0.5], ["O", "2m", 0, 0.2344, 0], ["O", "2n", 0, 0.2628, 0.5], ["O", "2q", 0, 0, 0.257], ["O", "2r", 0, 0.5, 0.2854], ["O", "4v", 0.5, 0.2508, 0.2515]], "relaxed_in": "r²SCAN", "starting_structure": "a calculated one from the Alexandria database"}, "values": {"mean_charges_e": {"Mg": 1.74, "Zn": 0.81, "Al": 2.56, "O": -1.74}, "charges_of_unlike_sites_e": {"O1": -1.75, "O2": -1.75, "O3": -1.61, "O4": -1.76, "O5": -1.71, "O6": -1.75, "O7": -1.75, "O8": -1.74, "O9": -1.75}, "mean_basin_volumes_Å3": {"Mg": 4.5, "Zn": 11.3, "Al": 3.4, "O": 14.0}}, "ground_state": {"method": "r²SCAN", "program": "our DFT code", "energy_above_hull_meV_per_atom": 110, "magnetic_order": "none"}, "notes_on_the_results": {"notes": ["The remaining notes are on the crystal's structure and ground state.", "Learned potentials relaxed some other structures of this formula and put them higher, and DFT didn't calculate them, so one may still be lower.", "The ground state's Fermi level lies about 1.3 eV above a gap of about 3.8 eV, with 1 electron between them for every 32 atoms."]}, "run_times": {"this_property": ["Our DFT code, r²SCAN single point with Bader charges (32 atoms, 720 k-points): 39 s on 16 vCPUs (AMD EPYC)."]}}